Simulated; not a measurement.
{"step": "HfCp(NH)Cl2* → HfCpNCl2* + H*", "abbreviations": {"Cp": "cyclopentadienyl, C5H5"}, "face": "HfN(100)", "about": "Part of a network of reactions for the thermal atomic layer deposition of HfN on itself. The slab was cut from the crystal at rev-vdW-DF2's lattice (a = 4.529 Å), and is 6.9 Å thick, with its lowest 50% of atoms held and Hf and N outermost. In rev-vdW-DF2 it had the lowest surface energy of 6 endings with the film's own formula, of 6 low-index faces that aren't polar, each in its smallest cell. In rev-vdW-DF2's tests of this slab with Cl, CO and an adatom, a finer k-mesh than the energies' moved an energy of adsorption by up to 0.02 eV (1.1%), a wider cell (where the site was the same) by 0.01 eV (0.6%), and more held layers by 0.07 eV (3.0%), where the percentages are of those energies' mean size. Its low work function can bring the program's warning of density in the vacuum, but 7.5 Å more vacuum moved the energies of NH₃, NH₂ and Br by at most 0.001 eV (0.1% of their binding). Vibrations are taken on a rigid slab, so by the reduced mass the stretch of a bond to one of its N, other than H's, can be a quarter or more too low.", "method": "Plane-wave PAW DFT in our DFT code. rev-vdW-DF2 made the structures and vibrations, from starts that learned potentials proposed, and r²SCAN+rVV10, optB88-vdW and RPBE are single points on those structures. optB88-vdW is close kin to rev-vdW-DF2, so their agreement shows little, and RPBE has no dispersion, so it binds large fragments too weakly. A star marks what is adsorbed. Each fragment is alone in its cell on a clean face, where a film that grows is crowded and rough. Energies are electronic, with no zero-point energy unless they say so. The slab is Hf40N40, with its lowest 40 atoms held, in a cell of 1.03 nm² by 25 Å, with a dipole correction. Its k-mesh is 2×2 shifted for structures and 3×3 for energies, which are extrapolated from a Gaussian smearing of 0.2 eV. Each energy had a search for lower electronic states. rev-vdW-DF2's also tested for a magnet, and the other methods have spin only where it found one. Wavenumbers are with the slab held still, so by the reduced mass the stretch of a bond to one of its atoms is too low, by up to about half where that atom is much the lighter. Reactants and products are each at their lowest found, and apart, from runs that aren't among those timed here. Atoms count as bonded within 1.22 times the sum of their covalent radii plus 0.1 Å, and hollows of different stacking aren't told apart.", "search": "The learned potential PET-MAD began 18 scans and 40 guesses with the bonds half made, and refined the lowest, which it also tried at 24 other places. Another learned potential climbed from 32 copies of the lowest tops. DFT tried 4 of the lowest paths, and a lower one may exist. Moves between sites and conformers are taken to be faster than the step. One calculator jumped between all these structures, which is the likely cause of any warning on its trajectory's energy.", "known_errors": ["Against 15 barriers of small molecules on Ru, Rh, Ir and NiAl, derived from measurements (three are those of functionals that match molecular beams, one of them RPBE), the mean absolute error was 0.41 eV (46% of the mean size) in rev-vdW-DF2, 0.50 (55%) in r²SCAN+rVV10, 0.35 (39%) in optB88-vdW and 0.16 (18%) in RPBE. On average rev-vdW-DF2 put the 7 from the gas 0.56 eV (77%) too low, the 5 splittings on the surface 0.29 eV (31%) too low and the 3 recombinations 0.28 eV (22%) too high. In rev-vdW-DF2, 29 differences between them of over 0.2 eV (0.87 on average) were 58% off, and 86% had the right sign. So rev-vdW-DF2 missed our pass mark (0.2 eV and 25%, with differences under 50% off and 85% right in sign). RPBE met it. Trends between faces are barely tested. No measured case had a halogen, a precursor or a large ligand, or was on Mo or a silicide.", "In all 26 whole reactions that were checked against tabulated enthalpies (of metal halides, carbonyls and RuO₄), all four methods put the way from the gaseous precursor to the film too far uphill, by a mean 1.6 to 1.9 eV a molecule (47% to 57% of the mean size). Their spread doesn't show this error, and how it's shared among the steps is unknown.", "A random 162 steps were searched again on PET-MAD alone, about three times as hard and from another seed. In rev-vdW-DF2 its top was over 0.1 eV lower (about 14% of a typical barrier) in 24, and that much higher in 11. Only 10 of the lower ones were converged saddles that lead to the products, and those were at most 0.5 eV lower.", "As a test of the program alone, VASP made r²SCAN+rVV10 single points on the same structures for 1099 steps of smaller fragments without spin. Its barriers differed from our DFT code's by a mean 0.004 eV (0.6% of their mean size), and by at most 0.03."], "outcome": "The top is a saddle that was converged on DFT's forces, with a negative curvature along its mode. DFT relaxations from its two sides gave the structures before and after it. Those could stop at 0.05 eV/Å, so either may be a shelf and no true minimum.", "top_above_the_reactants_eV": {"r²SCAN+rVV10": 1.46, "optB88-vdW": 1.47, "RPBE": 1.07}, "reaction_energy_eV": {"r²SCAN+rVV10": 0.27, "optB88-vdW": 0.35, "RPBE": 0.34, "signs": "agree"}, "rates": {"about": "By transition-state theory, at kT/h over the highest in free energy of the top and the two sides, with no tunnelling, diffusion or count of equivalent paths. Where two fragments meet, a constant is per site, and is to be multiplied by both coverages. The adsorbate's atoms vibrate harmonically on a rigid slab, with imaginary modes and those under 50 cm⁻¹ raised to that, which understates the entropy of what is loosely bound.", "°C": [200, 300, 400], "forward": {"rev-vdW-DF2_zero_point_change_to_the_top_eV": -0.11, "rev-vdW-DF2_prefactor_over_the_top_at_300_°C_per_s": "2.8e+13", "log10_rate_constant_per_s": {"rev-vdW-DF2": [-1.5, 1.1, 3.0], "r²SCAN+rVV10": [-0.9, 1.6, 3.4], "optB88-vdW": [-1.0, 1.5, 3.3], "RPBE": [3.2, 5.0, 6.3], "range": [4.7, 3.9, 3.3], "range_without_RPBE": [0.6, 0.5, 0.4]}}, "backward": {"rev-vdW-DF2_zero_point_change_to_the_top_eV": 0.01, "rev-vdW-DF2_prefactor_over_the_top_at_300_°C_per_s": "2.5e+13", "log10_rate_constant_per_s": {"rev-vdW-DF2": [2.4, 4.4, 5.7], "r²SCAN+rVV10": [0.6, 2.9, 4.5], "optB88-vdW": [1.3, 3.4, 4.9], "RPBE": [5.5, 6.9, 7.9], "range": [4.9, 4.0, 3.4], "range_without_RPBE": [1.8, 1.5, 1.2]}}}, "in_rev-vdW-DF2": {"apart": {"HfCp(NH)Cl2*": "Hf to 4 Hf and 1 N; C to 1 Hf; Cl to 1 Hf (×2); N to 1 Hf", "HfCpNCl2*": "Hf to 4 Hf and 1 N; C to 1 Hf; Cl to 1 Hf (×2); N to 1 Hf", "H*": "H to 1 Hf"}, "along_the_path": {"before": {"eV_against_the_top_on_the_structures_mesh": -1.47, "parting_N14–H15_Å": 1.02, "bonded": "Hf to 4 Hf and 1 N; Cl to 1 Hf (×2); N to 1 Hf"}, "top": {"eV_against_the_top_on_the_structures_mesh": 0.0, "parting_N14–H15_Å": 1.37, "bonded": "Hf to 2 Hf; Cl to 1 Hf (×2); N to 1 Hf"}, "after": {"eV_against_the_top_on_the_structures_mesh": -1.76, "parting_N14–H15_Å": 2.9, "bonded": "Hf to 2 Hf; Cl to 1 Hf (×2); N to 1 Hf; H to 1 Hf"}}, "at_the_top": {"bonds_to_the_slab_Å": {"Hf1–Hf(s)": [3.41, 3.46], "Cl12–Hf(s)": [2.58], "Cl13–Hf(s)": [2.52], "N14–Hf(s)": [2.01]}, "own_bonds_Å": {"Hf1–C2": 2.58, "Hf1–C4": 2.55, "C2–C4": 1.41, "Hf1–C6": 2.46, "C4–C6": 1.43, "Hf1–C8": 2.47, "C6–C8": 1.42, "Hf1–C10": 2.52, "C2–C10": 1.42, "C8–C10": 1.42, "Hf1–Cl12": 2.62, "Hf1–Cl13": 2.73, "Hf1–N14": 1.96, "Hf1–H15": 1.95}, "bader_charges_e": {"Hf1": 1.93, "C2": -0.13, "C4": -0.14, "C6": -0.17, "C8": -0.13, "C10": -0.17, "Cl12": -0.72, "Cl13": -0.73, "N14": -1.33}, "work_function_eV": {"clean": 2.87, "with_it": 3.78}, "d_band_centre_of_the_bonded_atoms_when_clean_eV": 1.44, "largest_move_of_a_slab_atom_Å": 0.31, "wavenumbers_cm-1": "1301i 37 43 48 70 76 86 106 129 169 205 220 233 245 262 266 283 527 598 604 739 780 784 788 834 834 854 872 881 1005 1008 1054 1058 1124 1250 1360 1361 1425 1432 1531 3129 3137 3146 3154 3167", "structure_Å": "Hf1 0.00 0.00 2.84; C2 0.46 -1.58 4.82; H3 1.14 -2.43 4.68; C4 0.83 -0.29 5.23; H5 1.84 0.05 5.46; C6 -0.34 0.53 5.22; H7 -0.38 1.58 5.48; C8 -1.43 -0.29 4.84; H9 -2.46 0.05 4.71; C10 -0.93 -1.58 4.56; H11 -1.52 -2.44 4.22; Cl12 1.35 2.23 2.56; Cl13 2.53 -0.95 2.49; N14 -1.68 0.70 2.11; H15 -1.53 -0.64 1.83; Hf(s) -1.73 1.21 0.16; Hf(s) -0.67 -1.89 0.01; Hf(s) 1.37 2.20 -0.02; Hf(s) 2.40 -0.87 -0.03"}}, "run_times": ["a search for a fragment's poses with the learned potential PET-MAD (95 atoms): 781 s on 16 vCPUs (Intel Xeon).", "a search for a step's saddles with the learned potential PET-MAD (95 atoms): 917 s on 16 vCPUs (AMD EPYC).", "rev-vdW-DF2 search for a saddle and its ends in our DFT code, with the learned potential PET-MAD choosing the steps, 2 runs (95 atoms): 751 to 1,566 s each on 16 vCPUs (AMD EPYC).", "rev-vdW-DF2 relaxation of a slab in our DFT code (80 atoms): 41 s on 16 vCPUs (AMD EPYC).", "rev-vdW-DF2 single point on a slab in our DFT code, with a search for lower electronic states, 3 runs (80 to 95 atoms): 50 to 641 s each on 16 vCPUs (AMD EPYC, Intel Xeon).", "r²SCAN+rVV10 single point on a slab in our DFT code, with a search for lower electronic states, 2 runs (80 to 95 atoms): 185 to 256 s each on 16 vCPUs (AMD EPYC).", "optB88-vdW single point on a slab in our DFT code, with a search for lower electronic states, 2 runs (80 to 95 atoms): 68 to 394 s each on 16 vCPUs (AMD EPYC, Intel Xeon).", "RPBE single point on a slab in our DFT code, with a search for lower electronic states, 2 runs (80 to 95 atoms): 60 to 125 s each on 16 vCPUs (AMD EPYC, Intel Xeon).", "searches for saddles and their ends with a learned potential, and not DFT (95 atoms): 16 s on one shared H100.", "rev-vdW-DF2 force constants of an adsorbate by finite differences in our DFT code, 3 runs (95 atoms): 645 to 756 s each on 16 vCPUs (Intel Xeon)."]}